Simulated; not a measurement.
{"material": "amorphous SiO₂/largely crystalline HfO₂ with an oxide layer of 75% Nb and 25% Mo", "family": "dipole layers between amorphous silica and largely crystalline hafnia", "design": {"dopant": "Mo", "codopant": "Nb", "share": 75}, "added_cations_1e14_per_cm2": {"Mo": 1.81, "Nb": 5.44}, "method": "Learned potentials made this structure. NEP89 quenched the two films, and PET-MAD relaxed them, and then, with every mass set to 25 u, melted the middle of the stack at 5000 K, held it at 3200 K for 4.5 ps, cooled it to 1400 K in 9 ps and then to 100 K, and relaxed it. r²SCAN at 500 eV (PAW, Γ point, dipole correction) then relaxed it for up to 12 steps, towards 0.12 eV/Å. Atoms tagged 0 stayed where the potentials put them, and those tagged 2 moved as one body. The undoped stacks' and crystalline oxides' values were calculated beforehand in the DFT code, with the same PAW files. A threshold shift is the vacuum step of a blank, which is the same stack with a layer of HfO₂, less this stack's.", "check_against_measurements": "This method missed its check: for six elements, differences between mean shifts were 0.32 V off, where 0.25 was allowed and predicting no change gives 0.44. That supports a large change's direction, and not its size. The other quantities are unchecked. No measured shift was compared for Mo. No measured shift was compared for Nb.", "limits": "There is no silicon channel, gate metal or fixed charge, and the layer was put at the interface by hand. The potentials have no explicit long-range electrostatics. PET-MAD's energies favour large dipoles more than r²SCAN's do, so it probably exaggerates differences between layers. The slab's free faces can set its gap. The melt's height is fixed by an assumed volume for each oxide, which the added thickness mostly repeats.", "note": "This is one small glass. Its step scatters from glass to glass by 0.6 to 1.2 V, depending on the layer, so only the mean of many is a prediction. A state's shares are as the DFT code divides it among the atoms, and another division would give other shares.", "zero_of_the_shifts": "The blank only adds HfO₂ to HfO₂, which should shift nothing, yet its vacuum step lies 0.26 ± 0.05 V from that of the stack with no layer, for an unknown cause. So the zero of these shifts is unsure by about that much, and those from the blank were mostly more negative than the measured ones. This layer's mean shift is negative from the blank and positive from the stack with no layer, so the calculation doesn't show which way it moves a threshold.", "threshold_shift_of_all_cells_V": {"mean": -0.178, "standard_error": 0.065, "cells": 124, "mean_from_the_stack_with_no_layer": 0.084}, "r2SCAN": {"vacuum_step_hafnia_less_silica_eV": -0.697, "slab_gap_eV": 2.269, "highest_filled_state_shares": {"O": 0.95, "Si": 0.0, "Hf": 0.05, "Nb": 0.0, "Mo": 0.0}, "lowest_empty_state_shares": {"O": 0.36, "Si": 0.0, "Hf": 0.01, "Nb": 0.06, "Mo": 0.57}, "threshold_shift_V": -1.132, "largest_force_left_eV_per_angstrom": 0.112, "dopants": {"Mo": {"effective_coordination_number": 4.17, "oxygen_bond_angstrom": 1.813, "share_of_its_oxygens_on_Si": 0.11, "share_of_its_oxygens_on_Hf": 0.22}, "Nb": {"effective_coordination_number": 4.98, "oxygen_bond_angstrom": 1.932, "share_of_its_oxygens_on_Si": 0.23, "share_of_its_oxygens_on_Hf": 0.46}}, "Si_O_Si_bridges": 44, "oxygens_on_one_Si": 7, "O_O_bonds": 0}, "structure_from_the_learned_potentials": {"cell_angstrom": [10.5, 10.5, 30.0], "elements": "O O Si O O Si O O O O Si Si O Si O O Si Si Si O Si O O O Si Si O O O O Si Si O O O O Si O O O O O Si O Si Si O Si O O O O Si O O O O O O O O Si O Si Si Si O O Si O O O O O Hf O O O O O O Hf Hf Hf Hf O Hf Hf O O O O O O O Hf O Hf O O O O O O Hf O Hf Hf O O Hf O Hf O O O O O Hf Hf Hf O O Hf O O O Hf O O O Hf Hf O O Hf O O O O Hf Hf O O Nb O O O O O O O O O O O O O Nb O Mo Nb Nb O O Mo Nb O O Nb O O O", "tags": "10011100110111100111001010010100011010000001010000110001011001111111010121122121211112211111222221211221122211222122111111112222111221221211222211111111111111111111111111111", "positions_angstrom": [[9.113, 3.445, 12.206], [4.109, 6.675, 7.487], [1.584, 4.051, 8.01], [8.83, 8.446, 11.835], [7.235, 5.043, 11.154], [1.96, 3.23, 10.878], [2.352, 7.379, 5.734], [8.678, 5.124, 7.627], [3.219, 2.185, 10.296], [8.908, 3.667, 9.73], [1.629, 8.667, 6.454], [8.773, 4.569, 11.087], [2.271, 9.121, 12.898], [1.813, 8.664, 9.702], [6.943, 10.207, 12.461], [1.655, 8.47, 8.08], [7.398, 9.168, 8.543], [3.337, 8.103, 12.204], [8.216, 9.909, 11.521], [4.214, 4.296, 13.948], [3.836, 0.393, 6.312], [2.869, 3.189, 7.542], [3.276, 6.598, 12.843], [0.127, 3.354, 7.846], [3.704, 5.04, 12.624], [7.943, 5.652, 6.263], [7.91, 9.407, 5.443], [0.461, 8.157, 10.417], [6.96, 10.434, 7.623], [3.047, 8.015, 10.568], [5.672, 6.67, 7.907], [6.789, 10.482, 6.002], [5.194, 10.15, 5.762], [2.193, 10.287, 9.764], [4.799, 8.728, 12.516], [5.534, 3.272, 6.668], [10.101, 7.444, 11.648], [0.074, 8.82, 5.966], [6.182, 8.06, 8.602], [6.534, 6.389, 6.575], [7.602, 4.289, 5.391], [2.514, 9.981, 6.06], [3.943, 3.288, 6.313], [4.876, 0.537, 10.318], [9.007, 8.393, 6.169], [5.728, 9.715, 13.429], [3.984, 0.674, 7.917], [2.973, 6.073, 6.481], [8.116, 2.613, 7.294], [3.692, 1.853, 5.558], [0.773, 2.251, 11.325], [1.704, 4.201, 9.624], [9.042, 3.619, 8.142], [3.614, 4.779, 5.658], [7.008, 1.477, 5.358], [4.664, 5.116, 11.289], [8.846, 6.849, 5.616], [2.438, 4.119, 12.103], [0.376, 7.398, 13.044], [8.65, 8.45, 7.767], [5.913, 5.393, 8.875], [3.494, 0.652, 9.451], [9.218, 0.694, 11.716], [9.944, 2.042, 12.274], [4.915, 2.059, 10.926], [5.891, 4.701, 10.345], [9.669, 5.922, 11.171], [5.762, 3.089, 10.027], [7.038, 2.917, 6.128], [7.77, 9.802, 9.96], [1.665, 5.462, 7.232], [5.001, 0.435, 14.151], [0.405, 5.97, 24.636], [9.827, 9.347, 17.26], [2.329, 4.156, 20.521], [8.045, 7.712, 22.627], [5.325, 0.716, 22.822], [6.66, 9.383, 20.53], [8.09, 2.46, 24.582], [1.385, 9.45, 20.757], [0.4, 2.471, 24.641], [5.421, 9.31, 18.807], [2.579, 7.778, 20.465], [2.492, 0.714, 16.934], [5.178, 5.827, 19.467], [0.398, 9.473, 24.642], [6.798, 4.211, 24.209], [7.733, 7.635, 20.545], [9.145, 9.44, 21.007], [3.531, 9.403, 17.368], [9.039, 3.005, 17.556], [2.663, 5.883, 17.346], [8.046, 4.209, 22.624], [8.09, 9.457, 24.587], [5.325, 4.216, 22.819], [1.547, 7.722, 24.213], [0.075, 0.718, 22.825], [2.574, 0.653, 20.428], [2.795, 7.728, 22.626], [6.625, 2.433, 20.846], [1.672, 10.307, 15.343], [8.045, 0.708, 22.629], [5.325, 7.719, 22.821], [9.19, 2.609, 20.752], [5.105, 2.49, 19.411], [0.073, 7.721, 22.826], [4.21, 2.467, 23.108], [6.796, 7.712, 24.212], [1.405, 6.025, 20.675], [10.311, 1.885, 13.853], [1.545, 0.721, 24.216], [8.095, 5.956, 24.582], [9.461, 2.466, 23.11], [10.152, 5.928, 17.247], [5.649, 2.464, 24.636], [2.841, 9.473, 24.586], [3.9, 2.372, 21.027], [3.893, 7.482, 18.831], [7.751, 4.167, 20.546], [10.351, 9.394, 19.321], [10.424, 2.243, 19.015], [3.591, 1.236, 18.721], [3.92, 6.071, 21.015], [7.68, 0.677, 20.491], [2.796, 4.219, 22.623], [2.846, 5.971, 24.577], [2.843, 2.474, 24.585], [9.463, 5.965, 23.11], [9.129, 0.632, 19.098], [9.22, 4.02, 15.302], [6.624, 5.886, 20.922], [9.459, 9.468, 23.113], [6.794, 0.711, 24.213], [3.955, 9.481, 20.646], [5.652, 5.965, 24.633], [4.213, 5.968, 23.104], [9.282, 5.95, 21.014], [0.075, 4.216, 22.825], [0.675, 4.238, 19.145], [1.189, 0.486, 18.748], [1.55, 4.219, 24.211], [4.208, 9.468, 23.112], [5.648, 9.464, 24.64], [2.796, 0.725, 22.63], [8.685, 4.864, 16.97], [6.892, 9.356, 17.262], [8.658, 5.032, 18.933], [8.471, 0.891, 15.81], [9.732, 9.389, 14.517], [6.27, 4.137, 19.022], [8.305, 7.478, 15.631], [1.38, 2.327, 20.546], [1.832, 7.728, 15.692], [3.773, 4.199, 19.174], [4.979, 2.332, 12.439], [1.153, 7.713, 18.885], [6.147, 0.758, 19.013], [6.42, 8.793, 14.614], [10.429, 6.08, 19.299], [6.272, 2.808, 15.262], [6.596, 6.984, 15.311], [0.978, 8.851, 14.343], [9.751, 2.237, 15.666], [6.333, 7.461, 18.983], [4.705, 7.145, 16.014], [3.166, 7.432, 16.901], [4.789, 2.412, 14.497], [0.734, 2.017, 16.819], [3.575, 2.009, 15.93], [8.424, 9.47, 16.171], [6.562, 6.112, 13.895], [9.168, 7.666, 19.156], [6.922, 5.591, 16.591]]}, "structure_after_r2SCAN": {"cell_angstrom": [10.5, 10.5, 30.0], "elements": "O O Si O O Si O O O O Si Si O Si O O Si Si Si O Si O O O Si Si O O O O Si Si O O O O Si O O O O O Si O Si Si O Si O O O O Si O O O O O O O O Si O Si Si Si O O Si O O O O O Hf O O O O O O Hf Hf Hf Hf O Hf Hf O O O O O O O Hf O Hf O O O O O O Hf O Hf Hf O O Hf O Hf O O O O O Hf Hf Hf O O Hf O O O Hf O O O Hf Hf O O Hf O O O O Hf Hf O O Nb O O O O O O O O O O O O O Nb O Mo Nb Nb O O Mo Nb O O Nb O O O", "tags": "10011100110111100111001010010100011010000001010000110001011001111111010121122121211112211111222221211221122211222122111111112222111221221211222211111111111111111111111111111", "positions_angstrom": [[9.188, 3.331, 12.154], [4.109, 6.675, 7.487], [1.584, 4.051, 8.01], [8.887, 8.344, 11.746], [7.258, 4.937, 11.143], [2.035, 3.188, 10.829], [2.352, 7.379, 5.734], [8.678, 5.124, 7.627], [3.296, 2.146, 10.256], [8.89, 3.582, 9.714], [1.629, 8.667, 6.454], [8.795, 4.471, 11.072], [2.329, 8.986, 12.714], [1.877, 8.594, 9.688], [7.044, 10.163, 12.402], [1.655, 8.47, 8.08], [7.398, 9.168, 8.543], [3.443, 7.986, 12.086], [8.31, 9.831, 11.475], [4.303, 4.207, 13.909], [3.836, 0.393, 6.312], [2.869, 3.189, 7.542], [3.372, 6.507, 12.775], [0.127, 3.354, 7.846], [3.77, 4.937, 12.592], [7.943, 5.652, 6.263], [7.91, 9.407, 5.443], [0.532, 8.055, 10.378], [6.96, 10.434, 7.623], [3.141, 7.885, 10.453], [5.672, 6.67, 7.907], [6.789, 10.482, 6.002], [5.194, 10.15, 5.762], [2.267, 10.212, 9.806], [4.892, 8.643, 12.384], [5.534, 3.272, 6.668], [10.146, 7.325, 11.568], [0.074, 8.82, 5.966], [6.182, 8.06, 8.602], [6.534, 6.389, 6.575], [7.602, 4.289, 5.391], [2.514, 9.981, 6.06], [3.943, 3.288, 6.313], [4.939, 0.472, 10.28], [9.007, 8.393, 6.169], [5.815, 9.622, 13.316], [3.984, 0.674, 7.917], [2.973, 6.073, 6.481], [8.116, 2.613, 7.294], [3.692, 1.853, 5.558], [0.837, 2.188, 11.162], [1.765, 4.206, 9.616], [9.042, 3.619, 8.142], [3.614, 4.779, 5.658], [7.008, 1.477, 5.358], [4.68, 4.982, 11.229], [8.846, 6.849, 5.616], [2.488, 4.015, 12.103], [0.446, 7.209, 12.94], [8.65, 8.45, 7.767], [5.913, 5.393, 8.875], [3.537, 0.602, 9.458], [9.331, 0.598, 11.608], [10.052, 1.944, 12.151], [5.02, 2.002, 10.85], [5.93, 4.628, 10.299], [9.691, 5.821, 11.079], [5.834, 3.026, 9.916], [7.038, 2.917, 6.128], [7.816, 9.785, 9.936], [1.665, 5.462, 7.232], [5.062, 0.325, 14.032], [0.524, 5.711, 24.311], [10.003, 9.113, 16.94], [2.466, 3.909, 20.203], [8.164, 7.452, 22.302], [5.443, 0.457, 22.497], [6.79, 9.15, 20.221], [8.208, 2.2, 24.257], [1.509, 9.181, 20.452], [0.518, 2.211, 24.316], [5.539, 9.101, 18.514], [2.7, 7.514, 20.163], [2.647, 0.496, 16.71], [5.311, 5.565, 19.134], [0.516, 9.214, 24.317], [6.916, 3.952, 23.884], [7.849, 7.392, 20.218], [9.263, 9.195, 20.679], [3.712, 9.176, 17.101], [9.174, 2.812, 17.284], [2.865, 5.594, 16.993], [8.164, 3.95, 22.299], [8.208, 9.197, 24.262], [5.443, 3.957, 22.494], [1.666, 7.462, 23.888], [0.193, 0.459, 22.5], [2.707, 0.391, 20.146], [2.914, 7.468, 22.301], [6.746, 2.188, 20.536], [1.831, 10.13, 15.117], [8.164, 0.449, 22.304], [5.443, 7.46, 22.496], [9.311, 2.359, 20.431], [5.251, 2.24, 19.101], [0.191, 7.462, 22.501], [4.328, 2.208, 22.783], [6.914, 7.452, 23.887], [1.521, 5.776, 20.374], [10.522, 1.731, 13.684], [1.664, 0.462, 23.891], [8.213, 5.696, 24.257], [9.579, 2.206, 22.786], [10.308, 5.702, 16.942], [5.767, 2.205, 24.311], [2.959, 9.213, 24.262], [4.027, 2.127, 20.71], [3.988, 7.216, 18.528], [7.876, 3.916, 20.224], [10.488, 9.141, 19.01], [10.576, 1.995, 18.713], [3.763, 0.936, 18.47], [4.04, 5.796, 20.682], [7.823, 0.434, 20.169], [2.915, 3.96, 22.298], [2.964, 5.712, 24.252], [2.962, 2.215, 24.26], [9.581, 5.706, 22.785], [9.284, 0.387, 18.778], [9.325, 3.802, 15.036], [6.746, 5.627, 20.585], [9.577, 9.209, 22.788], [6.913, 0.452, 23.888], [4.086, 9.216, 20.355], [5.771, 5.706, 24.308], [4.331, 5.709, 22.78], [9.404, 5.696, 20.689], [0.193, 3.957, 22.5], [0.816, 3.998, 18.833], [1.345, 0.221, 18.459], [1.669, 3.959, 23.886], [4.327, 9.209, 22.787], [5.766, 9.205, 24.315], [2.914, 0.466, 22.305], [8.813, 4.683, 16.666], [7.066, 9.114, 17.019], [8.775, 4.82, 18.613], [8.583, 0.7, 15.563], [9.85, 9.302, 14.243], [6.409, 3.885, 18.688], [8.452, 7.296, 15.31], [1.512, 2.075, 20.233], [1.92, 7.524, 15.488], [3.897, 3.934, 18.853], [5.127, 2.288, 12.355], [1.291, 7.446, 18.562], [6.316, 0.523, 18.688], [6.542, 8.672, 14.447], [10.565, 5.83, 18.992], [6.407, 2.672, 15.165], [6.705, 6.827, 15.063], [1.076, 8.686, 14.173], [9.87, 2.029, 15.47], [6.428, 7.233, 18.684], [4.843, 6.982, 15.737], [3.288, 7.191, 16.64], [4.913, 2.32, 14.404], [0.876, 1.799, 16.598], [3.705, 1.896, 15.819], [8.56, 9.262, 15.898], [6.605, 6.002, 13.621], [9.299, 7.428, 18.842], [7.047, 5.449, 16.323]]}, "run_times": ["melt and quench of 2 cells with the learned potential PET-MAD, 64 runs (173 atoms): 2,499 to 8,274 s each on 4 vCPUs (AMD EPYC, Intel Xeon).", "r²SCAN relaxation, 127 runs (173 atoms): 129 to 1,338 s each on 16 vCPUs (AMD EPYC, Intel Xeon).", "HSE06 single point, 4 runs (173 atoms): 445 to 1,099 s each on 16 vCPUs (AMD EPYC, Intel Xeon)."]}